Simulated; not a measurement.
{"formula": "Na2IrCuH6", "space_group": "P-3m1", "property": "Bader charges", "method": {"name": "r²SCAN, with Bader's analysis of the density", "program": "our DFT code", "known_error": "In our tests on over 100 crystals, our DFT code's and VASP's mean charges of an element differed by 0.01 e in the median, and by about 0.3 e at most, in perchlorates, where our DFT code's match a calculation with all the electrons."}, "notes": ["A Bader charge is not an oxidation state: in a salt it's usually smaller, and in an alloy it also counts how the atoms share the space.", "Our own script averages the atoms' charges, and gives any maximum of the density on a bond between two like atoms of a non-metal or metalloid to those atoms.", "The values leave out spin–orbit coupling.", "The remaining notes are on the crystal's structure and ground state.", "The gap in r²SCAN is typically 20 to 30% too narrow, by our tests."], "values": {"mean_charges_e": {"Na": 0.86, "Ir": -0.05, "Cu": 0.36, "H": -0.34}, "mean_basin_volumes_Å3": {"Na": 10.0, "Ir": 19.4, "Cu": 18.7, "H": 9.2}}, "structure": {"cell": {"a": 5.141, "c": 4.952}, "sites": [["Na", "2d", "1/3", "2/3", 0.1765], ["Ir", "1a", 0, 0, 0], ["Cu", "1b", 0, 0, 0.5], ["H", "6i", 0.15, 0.85, 0.7938]], "relaxed_in": "r²SCAN", "starting_structure": "a calculated one from the Alexandria database"}, "ground_state": {"method": "r²SCAN", "program": "our DFT code", "energy_above_hull_meV_per_atom": 38, "magnetic_order": "none"}, "run_times": {"this_property": ["Our DFT code, r²SCAN single point with Bader charges (10 atoms, 486 k-points): 14 s on 4 vCPUs (Intel Xeon)."]}}